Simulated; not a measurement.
{"formula": "NaZnInF4", "space_group": "P2_1/m", "property": "electric field gradients and quadrupole couplings", "method": {"name": "r²SCAN", "program": "dft", "known_error": "In our tests on 74 crystals, 83 quadrupole couplings of various elements lay typically 10% from the measured ones, and within 25% four times in five, though small ones can be far off."}, "notes": ["The gradients are for atoms at rest. Vzz is the tensor's principal value of largest size. A coupling is the size of eQVzz/h, for the isotope's tabulated quadrupole moment Q (Stone, IAEA, INDC(NDS)-0833, 2021). A site's number counts its element's sites in the structure's order.", "Spin–orbit coupling is left out, which can move the gradients at and beside In. In our tests it moved some heavy elements' by next to nothing, and Bi's in Bi₂Se₃ by over half.", "The remaining notes are on the crystal's structure and ground state.", "The gap of a halide in r²SCAN is typically 25 to 35% too narrow, by our tests."], "caution": "Some of these results are doubtful; see the notes after them.", "structure": {"cell": {"a": 5.039, "b": 5.346, "c": 7.745, "beta": 95.01}, "sites": [["Na", "2e", 0.2179, 0.25, 0.4756], ["Zn", "2e", 0.7176, 0.25, 0.1379], ["In", "2e", 0.8102, 0.25, 0.8229], ["F", "2e", 0.3628, 0.25, 0.2034], ["F", "2e", 0.6441, 0.25, 0.5754], ["F", "4f", 0.1009, 0.0068, 0.7142]], "relaxed_in": "r²SCAN", "starting_structure": "a calculated one from the Alexandria database"}, "values": {"sites": {"Na": {"Vzz_1e21_V_per_m2": 0.91, "asymmetry": 0.47, "isotope": "23Na", "quadrupole_coupling_size_MHz": 2.3, "highest_NQR_line_MHz": 1.19}, "Zn": {"Vzz_1e21_V_per_m2": 5.49, "asymmetry": 0.72, "isotope": "67Zn", "quadrupole_coupling_size_MHz": 16.2, "highest_NQR_line_MHz": 4.49}, "In": {"Vzz_1e21_V_per_m2": -31.0, "asymmetry": 0.21, "Vzz_axis": "at 31° to its shortest bond (to F)", "isotope": "115In", "quadrupole_coupling_size_MHz": 579, "highest_NQR_line_MHz": 96.1}, "F1": {"Vzz_1e21_V_per_m2": 6.33, "asymmetry": 0.63}, "F2": {"Vzz_1e21_V_per_m2": 7.9, "asymmetry": 0.06}, "F3": {"Vzz_1e21_V_per_m2": -5.83, "asymmetry": 0.97}}}, "ground_state": {"method": "r²SCAN", "program": "dft", "energy_above_hull_meV_per_atom": 43, "magnetic_order": "none"}, "notes_on_the_results": {"notes": ["By Löwdin's projections, In's p orbital along the axis of Vzz holds 0.66 electrons, and the two across it 0.28 each on average. These counts move charge from anions to cations, so they compare only between sites with like neighbours, and to about 0.03 electron. In our tests such counts followed large changes of a gradient, but not always those of about 10%.", "Where the asymmetry is near 1, Vzz's sign and axis say little."]}, "run_times": {"this_property": ["r²SCAN single point with electric field gradients (14 atoms, 200 k-points): 20 s on 4 vCPUs (Intel Xeon).", "r²SCAN single point (14 atoms, 200 k-points): 45 s on 4 vCPUs (Intel Xeon).", "Together these used 4.3 vCPU-minutes."]}}